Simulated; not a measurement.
{"formula": "Au4Sn", "space_group": "C2/m", "property": "Bader charges", "method": {"name": "r²SCAN, with Bader's analysis of the density", "program": "our DFT code", "known_error": "In our tests on over 100 crystals, our DFT code's and VASP's mean charges of an element differed by 0.01 e in the median, and by about 0.3 e at most, in perchlorates, where our DFT code's match a calculation with all the electrons."}, "notes": ["A Bader charge is not an oxidation state: in a salt it's usually smaller, and in an alloy it also counts how the atoms share the space.", "Our own script averages the atoms' charges, and gives any maximum of the density on a bond between two like atoms of a non-metal or metalloid to those atoms.", "Electrons between the atoms, as in an electride, count as an atom's unless the density has a maximum there.", "The values leave out spin–orbit coupling."], "values": {"mean_charges_e": {"Au": -0.22, "Sn": 0.87}, "mean_basin_volumes_Å3": {"Au": 19.1, "Sn": 17.1}}, "structure": {"cell": {"a": 9.415, "b": 4.043, "c": 6.628, "beta": 132.2}, "sites": [["Au", "4i", 0.1949, 0, 0.7998], ["Au", "4i", 0.3932, 0, 0.5865], ["Sn", "2a", 0, 0, 0]], "relaxed_in": "r²SCAN", "starting_structure": "a calculated one from the Alexandria database"}, "ground_state": {"method": "r²SCAN", "program": "our DFT code", "energy_above_hull_meV_per_atom": 57, "magnetic_order": "none"}, "run_times": {"this_property": ["Our DFT code, r²SCAN single point with Bader charges (5 atoms, 1,008 k-points): 37 s on 4 vCPUs (AMD EPYC)."]}}